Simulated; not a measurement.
{"material": "amorphous Zn₅₇Ga₂₂Sn₁₂In₉ oxide", "family": "amorphous oxide semiconductors", "design": {"base": "Zn", "second": "Sn", "second_percent": 12, "third": "Ga", "third_percent": 22, "fourth": "In", "fourth_percent": 9}, "nominal_atomic_percent": {"Ga": 9.67, "In": 3.96, "O": 56.04, "Sn": 5.27, "Zn": 25.05}, "method": "The learned potential PET-MAD-S 1.6 cooled 6 melts of about 101 atoms (starting temperature 2700 to 3300 K) at 58 to 74 K/ps, with its pressure corrected to DFT's, to 45% of their starting temperature, and then to 300 K in a few ps. r²SCAN+rVV10 then relaxed each glass's atoms and volume at 0 K. Springs kept the hot anions from pairing. So fast a quench leaves more disorder than a real glass has, and the composition may really crystallise or unmix. VASP then calculated the cells in r²SCAN+rVV10 at one k-point, without spin. A cell counts as relaxed if no force is over 0.15 eV/Å. A learned potential proposes how the ions follow a strain or a field, and directions in which it slides are pinned. That can leave one cell's modulus a fifth too high. The moduli are Voigt's averages, an upper bound. Neighbours are counted within 1.32 times the cation's usual distance to its three nearest anions, and their means are over the cations. The mean bond length averages each kind of bond's median. The formation energy is from the elements' crystals and molecules, whose runs had their own cutoff and k-meshes, with no correction. The electrons' responses are plain r²SCAN's. ε∞ is from our DFT code, by perturbation theory on a 3×3×3 mesh, with the cells as VASP had relaxed them. The ions' part of κ is VASP's, with Born charges from a finite field at one k-point. The spectrum is VASP's, of independent electrons on a 3×3×3 mesh, with the empty bands raised by HSE06's shift. Tauc's line is fitted where α is 30,000 to 200,000 per cm, and no gap is given where it ends well below the cells' lowest transitions. The index is at 633 nm, from our DFT code's ε∞, with that spectrum's dispersion.", "check_against_measurements": {"summary": "Against measurements on dense films and bulk glasses of oxides and oxynitrides, this method's mean error, and its root-mean-square error in a change, were: density 1% low and 5% (45 cases); Young's modulus 18% low and 21% (29 cases); index 1% high and 3% (34 cases); dielectric constant κ 3% low and 37% (76 cases); Tauc gap 13% low and 23% (31 cases, and 1 with no value). Over amorphous materials of all sorts, they were 1% high and 2% for 50 bond lengths, and 1% high and 13% for 53 coordination numbers. No formation energy or thermal conductivity was compared. Those cases had ε∞ from VASP's finite field at one k-point, so the index and κ with our DFT code's ε∞ haven't been compared with measurements.", "properties": {"density": {"bar": "met", "least_change_taken_as_resolved": "12%"}, "Young's modulus": {"bar": "missed, with an error in a change of 21% (23% among films), against a bar of 11% and 64% for predicting no change", "least_change_taken_as_resolved": "26%"}, "refractive index": {"bar": "missed, with an error in a change of 4.1% among films, against a bar of 3.5% and 19% for predicting no change", "least_change_taken_as_resolved": "7%"}, "dielectric constant κ": {"bar": "missed, with an error in a change of 37% (45% among films), against a bar of 15% and 90% for predicting no change", "least_change_taken_as_resolved": "57%"}, "mean bond length": {"bar": "missed, with an error in a change of 2.7% among films, against a bar of 2% and 22% for predicting no change", "least_change_taken_as_resolved": "4%"}, "mean coordination number": {"bar": "missed, with an error in a change of 13% (15% among films), against a bar of 10% and 69% for predicting no change", "least_change_taken_as_resolved": "17%"}}}, "density_g_per_cm3": {"mean": 5.903, "standard_error": 0.057, "cells": 6}, "youngs_modulus_gpa": {"mean": 110.006, "standard_error": 4.103, "cells": 6}, "refractive_index": {"mean": 2.091, "standard_error": 0.011, "cells": 4}, "static_dielectric_constant": {"mean": 13.911, "standard_error": 0.845, "cells": 4}, "mean_coordination": {"mean": 4.658, "standard_error": 0.041, "cells": 6}, "mean_bond_length_angstrom": {"mean": 2.002, "standard_error": 0.005, "cells": 6}, "formation_energy_ev_per_atom": {"mean": -1.727, "standard_error": 0.004, "cells": 6}, "reuss_lower_bound_on_youngs_modulus_gpa": 103.995, "neighbours": {"Ga": {"O": {"number": 4.552, "median_distance_angstrom": 1.886}}, "In": {"O": {"number": 5.625, "median_distance_angstrom": 2.162}}, "O": {"Ga": {"number": 0.779, "median_distance_angstrom": 1.886}, "In": {"number": 0.398, "median_distance_angstrom": 2.162}, "Sn": {"number": 0.549, "median_distance_angstrom": 2.067}, "Zn": {"number": 1.929, "median_distance_angstrom": 1.998}}, "Sn": {"O": {"number": 5.812, "median_distance_angstrom": 2.067}}, "Zn": {"O": {"number": 4.303, "median_distance_angstrom": 1.998}}}, "notes_on_the_results": {"remarks": ["HSE06's highest filled and lowest empty levels at Γ, which may be a defect's, lie 2.50, 2.59, 2.44, 2.50 eV apart in the cells. It puts the six levels on each side of the gap 1.24 eV further apart, on average, than r²SCAN does.", "No Tauc gap is given, since the fitted line ends below the cells' lowest transitions.", "The cells' own indices are 2.092, 2.100, 2.060, 2.111, and those cells' mean density is 5.890 g/cm³."]}, "run_times": ["r²SCAN response to a field in our DFT code, 4 runs (100 to 105 atoms): 27 to 35 s each on one H100."]}